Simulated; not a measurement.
{"formula": "ScAl2", "space_group": "Fd-3m", "property": "electric field gradients and quadrupole couplings", "method": {"name": "r²SCAN", "program": "dft", "known_error": "In our tests on 74 crystals, 83 quadrupole couplings of various elements lay typically 10% from the measured ones, and within 25% four times in five, though small ones can be far off."}, "notes": ["The gradients are for atoms at rest. Vzz is the tensor's principal value of largest size. A coupling is the size of eQVzz/h, for the isotope's tabulated quadrupole moment Q (Stone, IAEA, INDC(NDS)-0833, 2021)."], "caution": "The crystal's structure or ground state is in some doubt; see the notes after the results.", "values": {"sites": {"Sc": {"Vzz_1e21_V_per_m2": 0.0}, "Al": {"Vzz_1e21_V_per_m2": 0.55, "asymmetry": 0.0, "Vzz_axis": "along ⟨111⟩", "isotope": "27Al", "quadrupole_coupling_size_MHz": 1.96, "highest_NQR_line_MHz": 0.588}}}, "structure": {"origin_choice": 2, "cell": {"a": 7.556}, "sites": [["Sc", "8a", 0.125, 0.125, 0.125], ["Al", "16d", 0.5, 0.5, 0.5]], "relaxed_in": "r²SCAN", "starting_structure": "a calculated one from the Materials Project"}, "ground_state": {"method": "r²SCAN", "program": "dft", "energy_above_hull_meV_per_atom": 0, "magnetic_order": "none"}, "notes_on_the_results": {"notes": ["By Löwdin's projections, Al's p orbital along the axis of Vzz holds 0.69 electrons, and the two across it 0.88 each on average. These counts move charge from anions to cations, so they compare only between sites with like neighbours, and to about 0.03 electron. So small an imbalance says little about the gradient.", "The remaining notes are on the crystal's structure and ground state.", "Learned potentials relaxed some other structures of this formula and put them higher, and DFT didn't calculate them, so one may still be lower."]}, "run_times": {"this_property": ["r²SCAN single point with electric field gradients, 2 runs (6 atoms): 3 s (12×12×12 k-mesh) and 4 s (15×15×15 k-mesh) on 4 vCPUs (AMD EPYC).", "r²SCAN single point (6 atoms, 9×9×9 k-mesh): 2 s on 4 vCPUs (AMD EPYC).", "Together these used 36 vCPU-seconds."]}}